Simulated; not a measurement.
{"formula": "ThAu", "space_group": "Cmcm", "property": "electric field gradients and quadrupole couplings", "method": {"name": "r²SCAN", "program": "dft", "known_error": "These runs use the DFT code's usual PAW data, as the ground state did."}, "notes": ["The gradients are for atoms at rest. Vzz is the tensor's principal value of largest size. A coupling is the size of eQVzz/h, for the isotope's tabulated quadrupole moment Q (Stone, IAEA, INDC(NDS)-0833, 2021).", "Spin–orbit coupling is left out, which can move the gradients at and beside Th and Au. In our tests it moved some heavy elements' by next to nothing, and Bi's in Bi₂Se₃ by over half.", "We haven't compared a gradient at Th with measurement, so the known error doesn't cover it.", "The gradients are those of the magnetic state, whose order, uneven filling of the orbitals or slight distortion can give a site a gradient or an asymmetry that the structure's symmetry forbids. Where it makes a site's atoms differ, the largest is given. An NQR line leaves out the hyperfine field of that order, which would split it."], "caution": "Some of these results are doubtful; see the notes after them.", "structure": {"cell": {"a": 3.891, "b": 11.809, "c": 4.588}, "sites": [["Th", "4c", 0, 0.1445, 0.25], ["Au", "4c", 0, 0.4209, 0.25]], "relaxed_in": "r²SCAN", "starting_structure": "a calculated one from the Materials Project"}, "values": {"sites": {"Th": {"Vzz_1e21_V_per_m2": 10.2, "asymmetry": 0.26, "isotope": "229Th", "quadrupole_coupling_size_MHz": 769, "highest_NQR_line_MHz": 228}, "Au": {"Vzz_1e21_V_per_m2": 24.0, "asymmetry": 0.5, "Vzz_axis": "along a", "isotope": "197Au", "quadrupole_coupling_size_MHz": 318, "highest_NQR_line_MHz": 165}}}, "ground_state": {"method": "r²SCAN", "program": "dft", "energy_above_hull_meV_per_atom": 0, "magnetic_order": "ferromagnetic", "kind_of_order_is_decided_in_this_method": false}, "notes_on_the_results": {"notes": ["By Löwdin's projections in the DFT code, Au's d orbitals hold 9.47 electrons, and dxy + dx²−y² − (dxz + dyz)/2 − dz² is −0.01, with z along the axis of Vzz. These counts move charge from anions to cations, so they compare only between sites with like neighbours, and to about 0.03 electron. A positive imbalance makes Vzz more positive, but uneven p orbitals, which aren't counted, often outweigh it.", "The gradient at Au is less sure than the known error says. Those of linear gold(I) were 11 to 38% too small, and those of square-planar gold(III) up to 1.9 mm/s off, most of all where the measured one is near zero.", "At Th, a coarser mesh of k-points may change the gradient by up to a quarter, or by 0.04 × 10²¹ V/m² where it is small.", "The remaining notes are on the crystal's structure and ground state.", "The magnetic order is undecided, since the lowest states are too close to rank with confidence. DFT often gives a metal weak moments that the real one lacks, so this one's may not be real.", "We don't give the band gap with spin–orbit coupling, which is in doubt."]}, "run_times": {"this_property": ["r²SCAN single point with electric field gradients (4 atoms, 9,600 k-points, spin-polarised): 1.8 min on 16 vCPUs (AMD EPYC).", "r²SCAN single point with electric field gradients on a coarser k-mesh as a check (4 atoms, 3,600 k-points, spin-polarised): 2.2 min on 16 vCPUs (Intel Xeon).", "r²SCAN single point (4 atoms, 1,920 k-points, spin-polarised): 55 s on 16 vCPUs (AMD EPYC).", "Together these used 79 vCPU-minutes."]}}